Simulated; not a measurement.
{"formula": "Sc2CrH6", "space_group": "Fm-3m", "property": "band gap", "method": {"name": "HSE06, without phonons or spin–orbit coupling, but for the values that name the coupling", "program": "dft", "known_error": "In our tests on eight compounds of Cr, Fe, Co or Ni without moments, HSE06's gap was always wider than the measured one, by 0.5 to 2.3 eV, about as much as it lay above plain r²SCAN's."}, "notes": ["The remaining notes are on the crystal's structure and ground state.", "r²SCAN puts the magnetic metals Cr, Fe and Co too low in energy beside many of their compounds, so this crystal's energy above the hull may be too high."], "structure": {"cell": {"a": 6.539}, "sites": [["Sc", "8c", 0.25, 0.25, 0.25], ["Cr", "4a", 0, 0, 0], ["H", "24e", 0.2563, 0, 0]], "relaxed_in": "r²SCAN", "starting_structure": "a calculated one from the Alexandria database"}, "values": {"band_gap_eV": 1.43, "gap_type": "indirect", "valence_top_at": "W", "conduction_bottom_at": "X", "least_direct_gap_eV": 1.49, "least_direct_gap_at": "X", "band_gap_with_spin_orbit_eV": 1.43}, "ground_state": {"method": "r²SCAN", "program": "dft", "energy_above_hull_meV_per_atom": 13, "band_gap_eV": 0.75, "magnetic_order": "none"}, "notes_on_the_results": {"notes": ["Spin–orbit coupling doesn't change the gap in r²SCAN on this structure, and so is taken not to change HSE06's."]}, "run_times": {"this_property": ["HSE06 single point with band energies (9 atoms, 6×6×6 k-mesh, bands at 1 k-point): 14 s on 16 vCPUs (Intel Xeon).", "r²SCAN+SOC single point with band energies (9 atoms, 6×6×6 k-mesh, with a search for the band edges over many further k-points): 3 s on 16 vCPUs (AMD EPYC).", "Together these used 4.5 vCPU-minutes.", "Of these, the runs added for a study of the band edges with spin–orbit coupling (methods run: r²SCAN+SOC) used 48 vCPU-seconds.", "A calculation may also rest on runs that weren't added for it."]}}